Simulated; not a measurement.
{"formula": "WCl5", "space_group": "C2/m", "property": "relaxed structure and formation energy", "method": {"name": "r²SCAN+U+rVV10 (U = 3 eV on W)", "program": "dft", "known_error": "On oxides and halides with a U in our tests, it missed measured formation enthalpies by 0.03 eV per atom and volumes by 2% on average. Its competing phases and elements may have used any of our builds. Put on one zero, their energies agreed within 0.13 meV per atom in nine of ten, but about one magnetic run in fifty ended in another state."}, "notes": ["A learned potential took the relaxation's first steps, and DFT finished it. No distortion of lower symmetry was looked for, except any that an order of spins or orbitals brings, so the crystal may be unstable against one.", "The values with spin–orbit coupling rest on a further run, with no atom moved and the spins started along c. All the others leave it out.", "The hull is built from a list of measured and predicted phases of these elements, in the same method. Most of those were relaxed by a learned potential and then loosely by DFT, which in a few left the potential's cell as it was.", "The energies of the metals with a U, and of O₂, F₂ and Cl₂, each have a shift that is fitted to measured formation enthalpies.", "A label such as W1 counts that element's sites, in the structure's order.", "The formation energy is relative to W's fitted energy and Cl₂'s fitted energy.", "Another structure of this formula may hold other molecules, as an isomer does, and then isn't a form of the same compound.", "The formation energy isn't corrected for spin–orbit coupling.", "The magnetic orders were compared without spin–orbit coupling, which is strong on W, and can change which is lowest.", "r²SCAN+U+rVV10 can choose the wrong magnetic order, or give one to a crystal that really has none.", "A U can give moments to a compound with one d electron that really has none, as it does the metal SrVO₃, and VO₂, whose ions really pair."], "caution": "Some of these results are doubtful; see the notes after them.", "values": {"formation_energy_eV_per_atom": -0.957, "energy_above_hull_meV_per_atom": 0, "band_gap_eV": 1.28, "gap_is_direct": false, "least_direct_gap_eV": 1.3, "density_g_per_cm3": 3.93, "volume_Å3_per_atom": 25.45, "magnetic_order": "ferromagnetic", "kind_of_order_is_decided_in_this_method": true, "net_moment_μB_per_formula_unit": 1.0, "band_gap_with_spin_orbit_eV": 1.26, "dimensions_of_bonding": 0, "is_polar": false, "nearest_neighbours_Å": {"W–Cl": 2.27}, "neighbours": {"W1 and W2": "6 Cl at 2.27 to 2.53 Å [WCl₆ octahedron, uneven bonds, angles 82 to 95°]", "Cl1, Cl2 and Cl3": "2 W at 2.53 Å (98° apart)", "Cl4, Cl5, Cl6, Cl7, Cl8 and Cl9": "1 W at 2.27 Å"}, "shortest_distances_of_other_pairs_Å": {"W–W": 3.81}, "lowest_mixture_of_other_formulas": [{"formula": "WCl6", "space_group": "R-3", "share_of_atoms": 0.583, "formation_energy_eV_per_atom": -0.898, "structure_is_from": "the Materials Project"}, {"formula": "WCl4", "space_group": "P2/c", "share_of_atoms": 0.417, "formation_energy_eV_per_atom": -1.006, "structure_is_by_analogy": true}], "energy_above_that_mixture_meV_per_atom": -14}, "measured": ["Measured: density 3.875 g/cm³ (298 K).", "Measured: formation enthalpy -515 kJ/mol, or -0.89 eV/atom (298 K).", "Measured: formation enthalpy -515 kJ/mol (298 K).", "Measured: formation enthalpy -512.96 kJ/mol (298 K)."], "structure": {"cell": {"a": 17.27, "b": 17.712, "c": 6.023, "beta": 95.94}, "sites": [["W", "4g", 0, 0.1076, 0], ["W", "8j", 0.1666, 0.3924, 0.5641], ["Cl", "4i", 0.078, 0, 0.859], ["Cl", "4i", 0.2573, 0, 0.2434], ["Cl", "4i", 0.4096, 0, 0.628], ["Cl", "8j", 0.078, 0.0949, 0.3245], ["Cl", "8j", 0.0787, 0.1943, 0.8591], ["Cl", "8j", 0.0859, 0.4049, 0.836], ["Cl", "8j", 0.0899, 0.3056, 0.37], ["Cl", "8j", 0.2438, 0.3058, 0.7578], ["Cl", "8j", 0.2475, 0.4052, 0.2927]], "relaxed_in": "r²SCAN+U+rVV10 (U = 3 eV on W)", "before_relaxation": {"source": "a calculated one from the Materials Project", "space_group": "C2/m", "cell": {"a": 17.779, "b": 17.98, "c": 6.231, "beta": 96.08}, "sites": [["W", "4g", 0, 0.1064, 0], ["W", "8j", 0.1666, 0.3936, 0.5668], ["Cl", "4i", 0.0753, 0, 0.8652], ["Cl", "4i", 0.2602, 0, 0.2469], ["Cl", "4i", 0.4066, 0, 0.619], ["Cl", "8j", 0.0755, 0.0939, 0.3144], ["Cl", "8j", 0.0769, 0.1911, 0.8651], ["Cl", "8j", 0.0878, 0.4058, 0.8275], ["Cl", "8j", 0.0923, 0.3087, 0.3775], ["Cl", "8j", 0.2413, 0.3087, 0.7554], ["Cl", "8j", 0.2457, 0.4061, 0.3066]]}}, "notes_on_the_results": {"notes": ["Through its 6 Cl, each W shares an edge with 1 W.", "The strongest bonds, judged by their lengths, form separate W₂Cl₁₀ groups, and the shortest contact between those is Cl–Cl at 3.51 Å.", "Another structure of this formula, one built by analogy with a form of MoCl₅, in space group P-1, is level with the crystal, and has nearly the same volume.", "Occupations of the d shells' natural orbitals, out of 1 for each spin, with U = 3 eV on W: W1, majority 0.98, 0.47, 0.41, 0.35, 0.34 and minority 0.43, 0.40, 0.29, 0.28, 0.21; W2, majority 0.98, 0.47, 0.41, 0.35, 0.34 and minority 0.43, 0.40, 0.29, 0.28, 0.21.", "The electrons with a U may settle in several states, and this is the lowest that a search found in this cell.", "The band gap is indirect, from the zone-boundary point k = (0, 0, 0.5) to Γ. Both edges of the gap belong to the majority spin. The least direct gap within one spin lies at Γ. Here k is in the reciprocal axes of the conventional cell.", "A U works against bonds between atoms of Mo or W, and favours moments in their place. In our tests the U stretched the Mo–Mo pairs of four halides 0.6 to 0.7 Å beyond their measured lengths, which r²SCAN alone missed by 0.2 to 0.3. It stretched two other crystals' by 0.2, and left several as they were. In this crystal, atoms of Mo or W have moments, and their polyhedra share edges or faces. Not all such neighbours really bond. But if these do, their moments, their couplings and the gap may be false, and a form with shorter bonds may be more stable.", "The gap in r²SCAN+U+rVV10 may be too narrow, but a U on Mo or W can also open a gap in a crystal that is really a metal."]}, "run_times": {"relaxation_and_ground_state": ["The learned potential PET-MAD, first guess at the structure, which DFT may not use (36 atoms): 16 s on 4 vCPUs (Intel Xeon).", "r²SCAN+U+rVV10 single point, 32 runs (spin-polarised): from 9 s (36 atoms, 9 k-points, light settings) to 39 s (72 atoms, 4 k-points, light settings) on 16 vCPUs (Intel Xeon), summing to 12 min.", "r²SCAN+U+rVV10 single point (36 atoms, 8 k-points, light settings): 32 s on 4 vCPUs (Intel Xeon).", "r²SCAN+U+rVV10 search for the lowest filling of the orbitals, 2 runs (36 atoms, 3 k-points, spin-polarised, light settings): 60 s to 16 min each on 4 vCPUs (Intel Xeon).", "r²SCAN+U+rVV10 relaxation, 5 runs (spin-polarised): from 39 s to 75 s (both of those: 36 atoms, 48 k-points, 2 steps) on 16 vCPUs (Intel Xeon), summing to 5.0 min.", "r²SCAN+U+rVV10 single point with band energies, 3 runs (36 atoms, spin-polarised): from 44 s (8 k-points, bands at 12 k-points) to 75 s (48 k-points, bands at 25 k-points) on 16 vCPUs (Intel Xeon), summing to 3.1 min.", "r²SCAN+U+rVV10+SOC single point with band energies (36 atoms, 8 k-points, bands at 12 k-points): 60 s on 16 vCPUs (Intel Xeon).", "Together these used 6.7 vCPU-hours."]}}